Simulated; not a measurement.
{"formula": "Y6FeSi2S14", "space_group": "P3", "property": "surface energy and band edges", "of": {"face": "(0 0 0 1)", "terminations": ["3 Y, with 3 S at 0.27 Å beneath it as cut", "Si, with 4 S at 0.83 Å beneath it as cut"]}, "method": {"name": "r²SCAN on a slab", "program": "dft"}, "notes": ["The cut breaks 14.4 Y–S (2.84 to 3.25 Å) and 1.2 Si–S (2.10 Å) bonds per nm², for the two new faces together.", "The slab's two sides differ, so its energy and stress are their means, and any pair of numbers is in the order of the terminations.", "The slab is bare and stoichiometric. A learned potential (PET-OMat) chose its cut.", "The remaining notes are on the crystal's structure and ground state.", "r²SCAN can choose the wrong magnetic order, or give one to a crystal that really has none."], "caution": "Some of these results are doubtful; see the notes after them.", "values": {"mean_surface_energy_J_per_m2": null, "ionisation_energy_eV": null, "electron_affinity_eV": null}, "structure": {"cell": {"a": 9.82, "c": 5.695}, "sites": [["Y", "3d", 0.1311, 0.358, 0], ["Y", "3d", 0.356, 0.2253, 0.4982], ["Fe", "1a", 0, 0, 0.7859], ["Si", "1b", "1/3", "2/3", 0.4159], ["Si", "1c", "2/3", "1/3", 0.9094], ["S", "1b", "1/3", "2/3", 0.7841], ["S", "1c", "2/3", "1/3", 0.278], ["S", "3d", 0.0927, 0.2463, 0.5449], ["S", "3d", 0.1057, 0.5832, 0.2678], ["S", "3d", 0.2478, 0.1568, 0.0244], ["S", "3d", 0.5233, 0.1057, 0.7617]], "relaxed_in": "r²SCAN", "starting_structure": "a calculated one from the Materials Project", "slab": {"atoms": 138, "thickness_A": 17.1, "surface_cell": {"a": 9.86, "b": 16.95, "gamma": 90.2}}}, "ground_state": {"method": "r²SCAN", "program": "dft", "energy_above_hull_meV_per_atom": 0, "magnetic_order": "antiferromagnetic", "kind_of_order_is_decided_in_this_method": false}, "notes_on_the_results": {"notes": ["As cut, the slab has an electric field inside, from a polar cut or from charge that passes between its sides, and it wasn't relaxed. Another termination of this face needn't have one. Such a field tilts a slab's levels, and makes its energy depend on its thickness. So its figures are unreliable, and none is given as a value.", "The remaining notes are on the crystal's structure and ground state.", "The magnetic order is undecided, since the lowest states are too close to rank with confidence.", "A distortion to a lower symmetry strains the crystal by up to 0.4% and shifts atoms by up to 0.04 Å, which is averaged out in the structure that is given.", "Without a U, the gap in r²SCAN of a compound with moments on an open d shell can be several times too narrow."], "on_the_method": {"known_error": "None applies, since it gives no value."}}, "run_times": {"this_property": ["The learned potential PET-OMat, first guess at the structure, which DFT may not use (46 atoms): 9 s on 4 vCPUs (AMD EPYC).", "The learned potential PET-OMat, screening and relaxations of candidate slabs, 7 runs: from 14 s (at most 96 atoms) to 4.8 min (at most 200 atoms, 1 face) on 16 vCPUs, summing to 17 min.", "r²SCAN single point, 24 runs (spin-polarised): from 61 s (46 atoms, 40 k-points) to 27 min (138 atoms, 9 k-points, cell with vacuum) on 16 vCPUs, summing to 4.4 h.", "r²SCAN single point, 11 runs (spin-polarised, cell with vacuum): from 18 min (138 atoms, 24 k-points) to 64 min (276 atoms, 12 k-points) on 32 vCPUs (Intel Xeon), summing to 6.1 h.", "r²SCAN relaxation in a fixed cell, 4 runs (4 k-points, spin-polarised, cell with vacuum): from 4.6 min (92 atoms, 7 steps) to 12 min (138 atoms, 6 steps) on 16 vCPUs (Intel Xeon), summing to 29 min.", "r²SCAN single point with band energies, 4 runs (spin-polarised): from 78 s (46 atoms, 12 k-points, bands at 1 k-point) to 21 min (138 atoms, 9 k-points, bands at 14 k-points, cell with vacuum) on 16 vCPUs (Intel Xeon), summing to 42 min.", "HSE06 single point with band energies (46 atoms, 8 k-points, bands at 1 k-point, spin-polarised): 2.5 min on 32 vCPUs (Intel Xeon).", "HSE06 single point (92 atoms, 4 k-points, spin-polarised, cell with vacuum): 27 min on 16 vCPUs (Intel Xeon).", "HSE06 single point (92 atoms, 4 k-points, spin-polarised, cell with vacuum): 9.6 min on 32 vCPUs (Intel Xeon).", "Together these used 302 vCPU-hours.", "These runs were for 10 cuts of its faces together."]}}